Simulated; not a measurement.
{"formula": "Ba2Cu3O4Cl2", "space_group": "I4/mmm", "property": "relaxed structure and ground state", "method": {"name": "r²SCAN+rVV10", "program": "dft", "in_general": "The crystal is relaxed with density functional theory in a plane-wave PAW code, using r²SCAN+rVV10, with spin. That is r²SCAN, a meta-GGA functional, with the nonlocal rVV10 term for dispersion forces. DFT starts from a learned potential's guess (PET-MAD or PET-OMat) where that lies near the starting structure, and from the starting structure too where the guess goes far. A few collinear magnetic orders are tried wherever a moment survives, and the relaxation keeps the starting symmetry unless such an order lowers it. All this is at 0 K, for perfectly ordered crystals, without zero-point energy, spin–orbit coupling or a Hubbard U.", "caveats": ["The ground state's runs didn't search the filling of the open d or f shell, so a state of lower energy, perhaps with a gap, may have been missed."]}, "values": {"volume_Å3_per_atom": 18.92, "density_g_per_cm3": 4.79, "formation_energy_eV_per_atom": -1.814, "cohesive_energy_eV_per_atom": 4.62, "band_gap_eV": 0.0, "magnetic_order": "ferrimagnetic", "net_spin_moment_μB_per_formula_unit": 0.97, "largest_atomic_spin_moment_μB": 0.63}, "structure": {"cell": {"a": 5.49, "c": 13.805}, "sites": [["Ba", "4e", 0, 0, 0.3606], ["Cu", "2a", 0, 0, 0], ["Cu", "4c", 0, 0.5, 0], ["O", "8h", 0.2474, 0.2474, 0], ["Cl", "4d", 0, 0.5, 0.25]], "relaxed_in": "r²SCAN+rVV10", "starting_structure": "a measured one from the Crystallography Open Database", "before_relaxation": {"space_group": "I4/mmm", "cell": {"a": 5.517, "c": 13.808}, "sites": [["Ba", "4e", 0, 0, 0.36], ["Cu", "2a", 0, 0, 0], ["Cu", "4c", 0, 0.5, 0], ["O", "8h", 0.25, 0.25, 0], ["Cl", "4d", 0, 0.5, 0.25]]}}, "measured": ["Measured at an unlisted temperature: a = 5.517 Å and c = 13.808 Å (Kipka and Müller-Buschbaum, Zeitschrift für anorganische und allgemeine Chemie, 1976; COD 2002172). The relaxed volume is 1.0% smaller. In the measured cell, the relaxed fractional coordinates put every atom within 0.02 Å of its measured place."], "notes_on_the_results": {"notes": ["Relaxed Ba₂Cu₃O₄Cl₂: space group I4/mmm, 11 atoms in the primitive cell, 18.92 Å³ per atom, 4.79 g/cm³", "Neighbours: Ba has 4 O at 2.75 Å and 4 Cl at 3.14 Å. Cu1 has 4 O at 1.92 Å [CuO₄ square]. Cu2 has 4 O at 1.94 Å [CuO₄ square]. O has 3 Cu (1 at 1.92 and 2 at 1.94 Å) and 2 Ba at 2.75 Å. Cl has 4 Ba at 3.14 Å. The shortest Cu–Cu distance is 2.75 Å, Ba–Cu 3.35 Å and Ba–Ba 3.85 Å.", "Formation energy: −1.814 eV per atom, from bcc Ba (space group Im-3m), fcc Cu (space group Fm-3m), O₂ molecules and Cl₂ molecules.", "Magnetism: undecided, since the lowest states are too close to rank with confidence. One has opposed spins and no net moment, and the results here are for another, which is ferrimagnetic, with a net moment of 0.97 μB per formula unit (μ₀M = 0.054 T). Spins are opposed in half of the Cu1–Cu2 pairs at 2.75 Å and in all of the Cu2–Cu2 pairs at 3.88 Å. The pairs that O bridges at over 140° are Cu–O–Cu at 3.88 Å (179°), all opposed. The moments within atomic spheres, whose radii are about 0.4 of each atom's shortest bond and so grow with it, are Cu1 0.63, Cu2 ±0.50, O 0.08 μB.", "This is the lowest state found from 13 collinear starts. On the structure relaxed from parallel spins, rougher runs with fewer k-points give the states these energies in meV per Cu, by the share of pairs that are opposed: this order (half of Cu1–Cu2 at 2.74 Å, all of Cu2–Cu2 at 3.88 Å and all at 6.94 Å), −47; half of Cu1–Cu2 at 2.74 Å, all of Cu2–Cu2 at 3.88 Å and none at 6.94 Å, −45; none of Cu1–Cu2 at 2.74 Å, none of Cu2–Cu2 at 3.88 Å and all at 6.94 Å (0.2 to 0.6 μB on Cu), 0.0; parallel (0.6 μB on only 1/3 of the Cu), 0. With each relaxed and with the full k-points, this state lies 46 meV per Cu below parallel spins. The list leaves out further states, from +4.9 up.", "Band gap (r²SCAN+rVV10): none, as the valence and conduction bands overlap, by at least 0.13 eV. The density of states at the Fermi level, averaged over about 0.1 eV, is 0.11 per eV per atom. Its spin polarisation is 52%, in favour of the majority spin. It is on the verge of being a half-metal, and isn't counted as one: the minority spin has a gap of 0.59 eV, with the Fermi level within 0.05 eV of its upper edge."]}, "run_times": {"this_calculation": ["r²SCAN+rVV10 single point, 10 runs (11 atoms): from 10 s (75 k-points, spin-polarised, light settings) to 14 s (75 k-points, spin-polarised) on 4 vCPUs (AMD EPYC), summing to 2.1 min.", "r²SCAN+rVV10 single point, 9 runs (spin-polarised): from 9 s (11 atoms, 147 k-points, light settings) to 40 s (11 atoms, 512 k-points) on 16 vCPUs, summing to 3.0 min.", "r²SCAN+rVV10 relaxation, 3 runs (spin-polarised, 5 steps): from 8 s (11 atoms, 200 k-points) to 32 s (22 atoms, 100 k-points) on 16 vCPUs, summing to 59 s.", "r²SCAN+rVV10 single point with band energies, 4 runs (11 atoms, 512 k-points, spin-polarised): from 17 s (bands at 15 k-points) to 74 s (bands at 20 k-points) on 16 vCPUs, summing to 2.4 min.", "Together these used 1.8 vCPU-hours."]}}